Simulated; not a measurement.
{"material": "amorphous SiO₂/largely crystalline HfO₂ with an oxide layer of 75% Al and 25% Y", "family": "dipole layers between amorphous silica and largely crystalline hafnia", "design": {"dopant": "Al", "codopant": "Y", "share": 25}, "added_cations_1e14_per_cm2": {"Al": 5.44, "Y": 1.81}, "method": "Learned potentials made this structure. NEP89 quenched the two films, and PET-MAD relaxed them, and then, with every mass set to 25 u, melted the middle of the stack at 5000 K, held it at 3200 K for 4.5 ps, cooled it to 1400 K in 9 ps and then to 100 K, and relaxed it. r²SCAN at 500 eV (PAW, Γ point, dipole correction) then relaxed it for up to 12 steps, towards 0.12 eV/Å. Atoms tagged 0 stayed where the potentials put them, and those tagged 2 moved as one body. The undoped stacks' and crystalline oxides' values were calculated beforehand in the DFT code, with the same PAW files. A threshold shift is the vacuum step of a blank, which is the same stack with a layer of HfO₂, less this stack's.", "check_against_measurements": "This method missed its check: for six elements, differences between mean shifts were 0.32 V off, where 0.25 was allowed and predicting no change gives 0.44. That supports a large change's direction, and not its size. The other quantities are unchecked. Measured with Al alone, in other stacks: +40 mV for each 10¹⁴/cm² (Suarez-Segovia et al., IEEE Electron Device Letters), and +0.12 V for 0.56 nm of its oxide (Zheng et al., IEEE Transactions on Electron Devices, 2022). Measured with Y alone, in other stacks: −0.14 V for 0.1 nm of its oxide, and −0.22 V for 0.7 nm (Zheng et al., IEEE Transactions on Electron Devices, 2022).", "limits": "There is no silicon channel, gate metal or fixed charge, and the layer was put at the interface by hand. The potentials have no explicit long-range electrostatics. PET-MAD's energies favour large dipoles more than r²SCAN's do, so it probably exaggerates differences between layers. The slab's free faces can set its gap. The melt's height is fixed by an assumed volume for each oxide, which the added thickness mostly repeats.", "note": "This is one small glass. Its step scatters from glass to glass by 0.6 to 1.2 V, depending on the layer, so only the mean of many is a prediction. A state's shares are as the DFT code divides it among the atoms, and another division would give other shares.", "zero_of_the_shifts": "The blank only adds HfO₂ to HfO₂, which should shift nothing, yet its vacuum step lies 0.26 ± 0.05 V from that of the stack with no layer, for an unknown cause. So the zero of these shifts is unsure by about that much, and those from the blank were mostly more negative than the measured ones. This layer's mean shift is negative from the blank and positive from the stack with no layer, so the calculation doesn't show which way it moves a threshold.", "threshold_shift_of_all_cells_V": {"mean": -0.074, "standard_error": 0.081, "cells": 128, "mean_from_the_stack_with_no_layer": 0.19}, "r2SCAN": {"vacuum_step_hafnia_less_silica_eV": -2.758, "slab_gap_eV": 3.725, "highest_filled_state_shares": {"Si": 0.03, "O": 0.95, "Hf": 0.0, "Y": 0.01, "Al": 0.0}, "lowest_empty_state_shares": {"Si": 0.0, "O": 0.4, "Hf": 0.6, "Y": 0.0, "Al": 0.0}, "threshold_shift_V": 0.357, "largest_force_left_eV_per_angstrom": 0.119, "dopants": {"Al": {"effective_coordination_number": 4.26, "oxygen_bond_angstrom": 1.812, "share_of_its_oxygens_on_Si": 0.22, "share_of_its_oxygens_on_Hf": 0.67}, "Y": {"effective_coordination_number": 5.97, "oxygen_bond_angstrom": 2.312, "share_of_its_oxygens_on_Si": 0.55, "share_of_its_oxygens_on_Hf": 0.45}}, "Si_O_Si_bridges": 42, "oxygens_on_one_Si": 12, "O_O_bonds": 0}, "structure_from_the_learned_potentials": {"cell_angstrom": [10.5, 10.5, 29.0], "elements": "Si O O O O O Si Si Si O O Si O O O O Si O Si O O Si Si O O O Si O O Si O O Si Si O Si O Si O O Si Si Si O O O O O Si O O O O O O O O O Si O O O Si O Si O Si O O O Si O Hf Hf Hf O O O O O O O O O O O O Hf Hf Hf O O Hf Hf Hf O Hf Hf O Hf Hf O O O O O Hf O O O Hf Hf O Hf O O O Hf O Hf O O O O O O O O Hf O O O O O O Hf Hf Hf O Hf O O O O O O Y Al Y O Al O O O O Al Al O O Al O O O Al", "tags": "11100010111010010101100000010100011110001100100101010010101101101001010122221122211221111112112221212121112211112111221221111222221221212221112211111111111111111111", "positions_angstrom": [[9.256, 5.532, 11.587], [8.947, 5.379, 10.016], [4.349, 10.181, 9.942], [1.648, 9.165, 5.79], [3.771, 7.743, 5.412], [7.476, 1.032, 6.053], [3.065, 2.311, 12.51], [8.667, 5.42, 8.467], [6.403, 5.066, 12.005], [1.854, 1.259, 12.288], [6.163, 3.872, 10.922], [5.131, 8.196, 6.2], [6.69, 8.893, 16.024], [7.151, 5.95, 8.347], [3.136, 3.356, 7.356], [6.195, 6.514, 11.208], [9.757, 3.975, 6.444], [7.983, 4.971, 12.42], [4.71, 3.02, 7.328], [4.351, 2.034, 11.553], [1.754, 4.356, 9.547], [0.182, 9.459, 6.406], [2.316, 7.725, 6.109], [6.136, 0.165, 8.076], [9.752, 8.157, 6.069], [8.655, 4.036, 7.633], [6.038, 0.501, 6.516], [2.225, 9.385, 11.383], [9.465, 2.635, 5.639], [1.541, 4.673, 11.14], [4.958, 1.707, 6.39], [1.26, 6.576, 5.69], [10.224, 6.617, 6.254], [3.697, 9.034, 10.879], [0.879, 5.415, 17.894], [5.481, 2.505, 10.451], [0.032, 4.506, 11.714], [5.891, 5.716, 7.358], [1.317, 1.88, 8.657], [0.708, 3.971, 7.161], [5.954, 10.358, 9.642], [2.064, 6.517, 13.149], [0.189, 0.71, 8.816], [9.818, 6.382, 7.826], [4.81, 8.716, 12.04], [0.458, 9.828, 7.982], [9.933, 0.17, 5.691], [6.458, 1.197, 10.413], [9.016, 1.282, 6.407], [2.56, 3.716, 11.925], [6.062, 6.858, 6.184], [0.174, 0.363, 10.376], [9.345, 1.273, 8.028], [4.539, 5.926, 8.249], [3.614, 7.651, 10.057], [2.402, 7.455, 7.719], [9.534, 7.05, 12.025], [9.585, 5.311, 5.516], [1.057, 10.484, 11.698], [1.929, 6.216, 11.555], [4.741, 8.423, 7.77], [3.545, 6.894, 13.635], [9.692, 2.8, 16.539], [5.104, 2.772, 8.872], [6.336, 8.1, 11.561], [5.697, 9.625, 5.693], [1.774, 3.389, 8.226], [0.029, 9.85, 12.734], [5.662, 4.224, 6.758], [1.801, 5.084, 13.916], [3.788, 7.325, 8.526], [6.704, 9.03, 10.258], [4.476, 4.495, 23.148], [7.976, 9.747, 23.166], [6.226, 1.83, 22.051], [7.976, 0.715, 21.773], [2.774, 7.315, 19.883], [1.737, 8.235, 17.65], [6.228, 8.453, 23.535], [4.477, 3.242, 21.563], [7.98, 8.497, 21.58], [3.863, 2.233, 17.591], [9.19, 9.009, 14.625], [6.224, 5.642, 23.58], [6.223, 0.396, 23.587], [2.012, 3.791, 16.022], [6.16, 2.244, 19.831], [9.415, 6.012, 18.025], [4.404, 8.642, 19.594], [9.182, 0.718, 18.419], [6.249, 7.688, 19.941], [4.476, 0.714, 21.766], [2.755, 6.164, 18.072], [0.833, 3.504, 19.398], [4.476, 9.749, 23.163], [0.976, 0.716, 21.766], [0.976, 4.496, 23.153], [6.07, 6.062, 17.658], [4.478, 8.494, 21.579], [2.441, 1.945, 16.023], [7.975, 4.495, 23.151], [9.603, 4.51, 19.522], [2.726, 0.399, 23.584], [7.889, 7.535, 17.808], [9.954, 9.791, 19.612], [0.427, 2.394, 17.628], [2.728, 7.085, 22.06], [9.723, 3.203, 23.526], [2.613, 6.348, 16.106], [9.721, 2.013, 19.945], [4.395, 3.477, 19.292], [1.14, 8.784, 19.492], [9.729, 8.455, 23.536], [8.09, 8.588, 19.541], [9.794, 7.273, 19.721], [7.064, 8.243, 12.97], [7.977, 5.97, 21.768], [9.725, 1.833, 22.055], [9.789, 6.988, 16.264], [9.728, 7.086, 22.061], [2.728, 5.644, 23.581], [4.648, 7.634, 17.855], [4.812, 10.194, 18.35], [7.524, 10.309, 18.849], [2.785, 2.036, 19.885], [2.727, 3.203, 23.518], [0.972, 3.243, 21.569], [9.727, 0.398, 23.587], [2.726, 1.832, 22.049], [7.976, 3.243, 21.566], [5.69, 6.167, 15.741], [9.726, 5.643, 23.581], [0.978, 5.968, 21.767], [2.759, 9.91, 19.818], [0.977, 8.494, 21.579], [7.686, 3.546, 19.4], [0.976, 9.75, 23.162], [6.227, 7.086, 22.059], [6.225, 3.201, 23.52], [0.823, 5.618, 15.591], [2.619, 4.557, 19.497], [8.389, 2.46, 17.557], [4.478, 5.968, 21.762], [2.726, 8.456, 23.533], [1.387, 10.42, 15.204], [2.22, 0.337, 17.427], [3.947, 4.876, 14.824], [9.958, 8.25, 13.207], [5.381, 7.899, 14.307], [9.762, 4.336, 16.116], [8.522, 8.465, 16.207], [6.037, 4.763, 19.508], [3.364, 2.36, 14.148], [3.95, 9.242, 15.746], [9.817, 1.713, 15.36], [2.275, 9.403, 16.356], [3.33, 0.788, 18.684], [0.879, 7.355, 13.927], [5.434, 4.904, 13.258], [5.234, 9.222, 16.921], [7.748, 4.944, 17.789], [9.466, 9.94, 16.85], [4.355, 4.923, 17.681], [10.129, 10.461, 15.177]]}, "structure_after_r2SCAN": {"cell_angstrom": [10.5, 10.5, 29.0], "elements": "Si O O O O O Si Si Si O O Si O O O O Si O Si O O Si Si O O O Si O O Si O O Si Si O Si O Si O O Si Si Si O O O O O Si O O O O O O O O O Si O O O Si O Si O Si O O O Si O Hf Hf Hf O O O O O O O O O O O O Hf Hf Hf O O Hf Hf Hf O Hf Hf O Hf Hf O O O O O Hf O O O Hf Hf O Hf O O O Hf O Hf O O O O O O O O Hf O O O O O O Hf Hf Hf O Hf O O O O O O Y Al Y O Al O O O O Al Al O O Al O O O Al", "tags": "11100010111010010101100000010100011110001100100101010010101101101001010122221122211221111112112221212121112211112111221221111222221221212221112211111111111111111111", "positions_angstrom": [[9.324, 5.558, 11.562], [8.969, 5.363, 10.012], [4.369, 10.224, 9.95], [1.648, 9.165, 5.79], [3.771, 7.743, 5.412], [7.476, 1.032, 6.053], [3.158, 2.376, 12.47], [8.667, 5.42, 8.467], [6.484, 5.063, 11.952], [1.924, 1.352, 12.223], [6.313, 3.866, 10.861], [5.131, 8.196, 6.2], [6.815, 8.948, 15.92], [7.151, 5.95, 8.347], [3.136, 3.356, 7.356], [6.226, 6.508, 11.167], [9.757, 3.975, 6.444], [8.055, 5.036, 12.425], [4.71, 3.02, 7.328], [4.453, 2.079, 11.549], [1.769, 4.369, 9.529], [0.182, 9.459, 6.406], [2.316, 7.725, 6.109], [6.136, 0.165, 8.076], [9.752, 8.157, 6.069], [8.655, 4.036, 7.633], [6.038, 0.501, 6.516], [2.273, 9.427, 11.426], [9.465, 2.635, 5.639], [1.602, 4.708, 11.112], [4.958, 1.707, 6.39], [1.26, 6.576, 5.69], [10.224, 6.617, 6.254], [3.733, 9.063, 10.871], [1.01, 5.434, 17.79], [5.566, 2.522, 10.421], [0.101, 4.538, 11.71], [5.891, 5.716, 7.358], [1.317, 1.88, 8.657], [0.708, 3.971, 7.161], [5.976, 10.373, 9.631], [2.183, 6.568, 13.074], [0.189, 0.71, 8.816], [9.818, 6.382, 7.826], [4.871, 8.733, 12.002], [0.458, 9.828, 7.982], [9.933, 0.17, 5.691], [6.52, 1.197, 10.397], [9.016, 1.282, 6.407], [2.663, 3.781, 11.877], [6.062, 6.858, 6.184], [0.2, 0.355, 10.389], [9.345, 1.273, 8.028], [4.539, 5.926, 8.249], [3.624, 7.687, 10.053], [2.402, 7.455, 7.719], [9.633, 7.087, 11.959], [9.585, 5.311, 5.516], [1.131, 10.564, 11.692], [1.994, 6.255, 11.493], [4.741, 8.423, 7.77], [3.672, 6.906, 13.552], [9.756, 2.83, 16.326], [5.104, 2.772, 8.872], [6.38, 8.093, 11.491], [5.697, 9.625, 5.693], [1.774, 3.389, 8.226], [0.125, 9.977, 12.811], [5.662, 4.224, 6.758], [1.895, 5.141, 13.842], [3.788, 7.325, 8.526], [6.725, 9.024, 10.193], [4.664, 4.579, 23.015], [8.164, 9.832, 23.033], [6.413, 1.915, 21.918], [8.164, 0.8, 21.641], [2.958, 7.384, 19.756], [1.896, 8.264, 17.544], [6.415, 8.537, 23.402], [4.664, 3.326, 21.43], [8.167, 8.581, 21.448], [3.985, 2.262, 17.472], [9.262, 9.008, 14.508], [6.411, 5.726, 23.448], [6.41, 0.48, 23.454], [2.15, 3.845, 15.964], [6.331, 2.302, 19.72], [9.573, 6.107, 17.962], [4.592, 8.697, 19.464], [9.42, 0.775, 18.214], [6.434, 7.771, 19.82], [4.664, 0.799, 21.633], [2.896, 6.208, 17.956], [0.965, 3.559, 19.23], [4.663, 9.833, 23.03], [1.163, 0.8, 21.634], [1.163, 4.58, 23.02], [6.228, 6.124, 17.521], [4.666, 8.578, 21.446], [2.512, 1.985, 15.966], [8.162, 4.579, 23.018], [9.754, 4.565, 19.416], [2.913, 0.483, 23.451], [8.053, 7.628, 17.704], [10.15, 9.874, 19.458], [0.527, 2.405, 17.402], [2.915, 7.169, 21.927], [9.91, 3.287, 23.393], [2.744, 6.384, 16.01], [9.956, 2.071, 19.792], [4.544, 3.536, 19.154], [1.353, 8.907, 19.367], [9.916, 8.539, 23.404], [8.273, 8.702, 19.411], [9.955, 7.358, 19.632], [7.136, 8.253, 12.881], [8.164, 6.054, 21.635], [9.913, 1.918, 21.922], [9.94, 7.031, 16.184], [9.915, 7.17, 21.928], [2.915, 5.728, 23.448], [4.827, 7.708, 17.72], [4.977, 10.269, 18.239], [7.739, 10.417, 18.704], [2.973, 2.09, 19.774], [2.915, 3.287, 23.386], [1.159, 3.327, 21.436], [9.914, 0.482, 23.455], [2.914, 1.916, 21.916], [8.163, 3.327, 21.433], [5.837, 6.204, 15.628], [9.913, 5.727, 23.448], [1.165, 6.052, 21.634], [2.976, 9.98, 19.761], [1.164, 8.578, 21.446], [7.843, 3.596, 19.248], [1.163, 9.834, 23.029], [6.414, 7.17, 21.926], [6.412, 3.285, 23.387], [0.934, 5.649, 15.51], [2.771, 4.6, 19.374], [8.511, 2.515, 17.426], [4.665, 6.052, 21.629], [2.914, 8.54, 23.4], [1.51, 10.559, 15.147], [2.291, 0.355, 17.426], [4.063, 4.895, 14.751], [10.072, 8.276, 13.129], [5.477, 7.963, 14.225], [9.872, 4.36, 15.92], [8.655, 8.516, 16.1], [6.197, 4.815, 19.373], [3.441, 2.406, 14.102], [4.051, 9.341, 15.666], [9.82, 1.727, 15.162], [2.375, 9.48, 16.272], [3.497, 0.835, 18.586], [1.025, 7.455, 13.834], [5.504, 4.839, 13.184], [5.369, 9.312, 16.801], [7.923, 5.03, 17.676], [9.651, 9.972, 16.686], [4.512, 4.98, 17.566], [10.246, 10.498, 14.901]]}, "run_times": ["melt and quench of 2 cells with the learned potential PET-MAD, 64 runs (164 atoms): 2,008 to 5,995 s each on 4 vCPUs (AMD EPYC, Intel Xeon).", "r²SCAN relaxation, 128 runs (164 atoms): 88 to 833 s each on 16 vCPUs (AMD EPYC, Intel Xeon).", "HSE06 single point, 4 runs (164 atoms): 411 to 614 s each on 16 vCPUs (AMD EPYC)."]}